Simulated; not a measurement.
{"formula": "Cs3Y(PO4)2", "space_group": "P2_1", "property": "point defect", "of": {"defect": "O vacancy", "site": ["O", "2a", 0.434, 0.3152, 0.9904]}, "method": {"name": "r²SCAN supercell at one k-point, searched from several starting structures in PBEsol, corrected for its size, and set against HSE06's band edges", "program": "VASP 6.6.1, with our DFT code for the band edges and the permittivity, and pydefect 0.10.1 for the correction", "known_error": "Seven anion vacancies' levels were 0.6 eV from measured ones on average; formation energies were 0.5 eV off for Schottky and Frenkel pairs, nearly all in halides, and a like calculation of neutral oxygen vacancies was 0.8 eV off."}, "notes": ["The remaining notes are on the crystal's structure and ground state.", "The gap in r²SCAN is typically 20 to 30% too narrow, by our tests."], "caution": "Some of these results are doubtful; see the notes after them.", "structure": {"cell": {"a": 10.253, "b": 10.378, "c": 10.591, "beta": 107.64}, "sites": [["Cs", "2a", 0.0099, 0, 0.2952], ["Cs", "2a", 0.0315, 0.35, 0.1659], ["Cs", "2a", 0.2728, 0.0624, 0.0662], ["Cs", "2a", 0.2811, 0.4776, 0.5184], ["Cs", "2a", 0.332, 0.5965, 0.9572], ["Cs", "2a", 0.4768, 0.8974, 0.7207], ["Y", "2a", 0.1587, 0.1453, 0.6628], ["Y", "2a", 0.3428, 0.79, 0.3361], ["P", "2a", 0.0978, 0.6704, 0.1491], ["P", "2a", 0.1334, 0.7984, 0.5762], ["P", "2a", 0.3627, 0.1351, 0.4261], ["P", "2a", 0.3991, 0.2735, 0.8464], ["O", "2a", 0.0119, 0.2486, 0.4992], ["O", "2a", 0.0228, 0.1529, 0.7928], ["O", "2a", 0.0565, 0.616, 0.0089], ["O", "2a", 0.1149, 0.9369, 0.6248], ["O", "2a", 0.1422, 0.8146, 0.1547], ["O", "2a", 0.201, 0.7119, 0.6939], ["O", "2a", 0.2185, 0.8039, 0.4783], ["O", "2a", 0.2282, 0.6024, 0.2411], ["O", "2a", 0.2672, 0.3391, 0.7559], ["O", "2a", 0.2795, 0.1238, 0.5238], ["O", "2a", 0.2908, 0.2207, 0.3088], ["O", "2a", 0.3634, 0.1266, 0.8314], ["O", "2a", 0.3854, 0.9982, 0.3764], ["O", "2a", 0.434, 0.3152, 0.9904], ["O", "2a", 0.4785, 0.8002, 0.2072], ["O", "2a", 0.4942, 0.6908, 0.4988]], "relaxed_in": "r²SCAN", "starting_structure": "a measured one from the Crystallography Open Database"}, "values": {"host_band_gap_eV": 6.26, "stable_charges": [2, 0], "further_charges_may_be_stable": true, "transition_levels": [{"charges": "+2/0", "above_valence_band_eV": 2.75, "below_conduction_band_eV": 3.51}], "formation_energy_with_fermi_level_at_valence_band_top_eV": {"+2": -4.67, "+1": -1.78, "0": 0.82}, "formation_energy_with_fermi_level_in_mid_gap_eV": 0.82, "growth_for_these_energies": {"favours_the_defect": "most", "chemical_potentials_from_elements_at_0_K_eV": {"O": -4.02}, "in_equilibrium_with": ["solid Cs₃PO₄ from the Materials Project", "solid Cs₂P₃ from the Materials Project", "solid Y₂O₃ from the Materials Project"]}, "opposite_growth": {"chemical_potentials_from_elements_at_0_K_eV": {"O": -1.1}, "in_equilibrium_with": ["O₂ gas at 1000 K and 1 bar"], "adds_to_formation_energy_eV": 2.92}, "capture_of_a_carrier": {"charge_before": 2, "captures": "electron", "zero_phonon_line_eV": 3.36, "relaxation_energy_eV": 2.59, "mean_phonon_energy_meV": 11, "huang_rhys_factor": 241.5, "classical_barrier_to_nonradiative_capture_eV": 0.06, "emission_peak_if_radiative_eV": null, "emission_width_at_300_K_eV": null}}, "ground_state": {"method": "r²SCAN", "program": "our DFT code", "energy_above_hull_meV_per_atom": 0, "magnetic_order": "none"}, "notes_on_the_results": {"notes": ["Charges from +2 to 0 were calculated, in a supercell of 56 atoms whose images lie 10.3 Å apart. There, at one mean-value k-point, away from Γ, VASP relaxed eight defect structures with PBEsol, and then, with r²SCAN, the best at each charge that the defect held. A relaxation stops, often at its first step in the second functional, once it is predicted to gain under 4 meV more in the first or 8 meV in the second, and that gain is counted. One that runs out of steps may have up to 50 meV left. The size correction (after Kumagai and Oba) uses a static permittivity of 7.4 to 8.8 by axis. Of three sites it is on the one that is lowest at a charge of +2, by 1.49 and 1.68 eV in PBEsol. Its other charges were started only there, and on another site its levels may differ. Of the 16 sites that O has, only three were calculated.", "Aligned by the mean electrostatic potential, HSE06's valence-band top lies 0.81 eV below r²SCAN's, and its conduction-band bottom 0.16 eV above r²SCAN's, whose gap is 5.28 eV with the supercell's settings. Unless it is said below, a deep level stays put while those edges move, so its depth changes by that edge's shift.", "The level (+2/0) takes more than one electron at once (negative U), and there the charge +1 lies 0.15 eV higher.", "At a charge of +2, one P atom nearby moves 1.3 Å away from the site, and then has 4 O at 1.50 to 1.67 Å. At a charge of 0, its nearest P (at first 1.52 Å away) moves about 0.1 Å inwards.", "At a charge of +2 the defect can capture an electron from the conduction-band bottom, which frees 3.36 eV. The atoms then move, by 11.3 amu^½ Å in mass-weighted distance, and give 2.59 eV to phonons, so the emission peaks at 0.77 eV. Of that relaxation, 0.41 eV is the correction for the cell's size, mostly for the ions' polarisation beyond it. The motion and its forces are only those within the cell. By the forces that set off that motion, the phonons' mean energy is 11 meV, and so the Huang–Rhys factor is 241. That makes the band 0.39 eV wide at half its height in the cold, and 0.87 eV at 300 K. The two states' parabolas cross 0.06 eV up, which is the classical barrier to capture without light. Any error in HSE06's gap passes into these energies. This capture is at the level (+2/+1), 2.90 eV above the valence-band top and 3.36 eV below the conduction-band bottom. That isn't among the levels above, since the state at a charge of +1 misses being stable by 0.15 eV where it comes nearest. In that state, with one unpaired electron and 93% of the atoms' spin on one P and three O, its nearest P (at first 1.52 Å away) moves about 0.1 Å outwards. Stiff modes rule the phonons' mean energy, so the Huang–Rhys factor is a lower bound. By these energies so much of what the capture frees goes to phonons that it would hardly give light, so its peak and width are only for information. The electron is taken from its band's edge, though by this method it first traps itself in this crystal, by 0.27 eV, which would lower the zero-phonon line by as much. In our tests in GaN, this method's emission peaks were 0.15 to 0.9 eV too low.", "No run was made at a negative charge, since the search stops where PBEsol shows no level of the defect's own for more electrons, so such a state isn't ruled out.", "O₂ is taken as no richer than at 1000 K and 1 bar, and all else is at 0 K. With the Fermi level less than 2.34 eV above the valence-band top its energy is below zero, so it would form until it had pushed the Fermi level back.", "Only the nearest neighbours are listed, so longer bonds may be left out. HSE06 often makes so wide a gap too narrow, by a few tenths of an eV or, in the widest, by over 2 eV, so levels may lie further from one edge or both than is given, and one just inside the true gap may be missed. The edges' error also passes into the formation energies of charged states, and of those with a shallow or localised carrier."]}, "run_times": {"this_property": ["Our DFT code, r²SCAN single point (56 atoms, 12 k-points): 16 s on 16 vCPUs (AMD EPYC).", "Our DFT code, HSE06 single point with band energies (56 atoms, 6 k-points, bands at 1 k-point): 6.7 min on 32 vCPUs (Intel Xeon).", "Our DFT code, r²SCAN single point with band energies (56 atoms, 3×3×3 k-mesh, bands at 4 k-points): 20 s on 16 vCPUs (AMD EPYC).", "Our DFT code, r²SCAN DFPT Γ-point phonons, permittivity and Born charges with their ground state (56 atoms, 12 k-points, further k-points of its own for the field's response): 5.5 min on 16 vCPUs (AMD EPYC).", "pydefect, finite-size charge corrections, 10 runs: 2 to 3 s each on 4 vCPUs, summing to 21 s.", "Its runs, timed or not, include those on the perfect crystal, and any on an element, but not those behind its hull of competing phases."]}}